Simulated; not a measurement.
{"step": "Ti(NH)Br* → TiBr* + NH*", "face": "TiN(100)", "about": "Part of a network of reactions for the thermal atomic layer deposition of TiN on itself. The slab was cut from the crystal at rev-vdW-DF2's lattice (a = 4.230 Å), and is 6.4 Å thick, with its lowest 50% of atoms held and N and Ti outermost. In rev-vdW-DF2 it had the lowest surface energy of 6 endings with the film's own formula, of 6 low-index faces that aren't polar, each in its smallest cell. In rev-vdW-DF2's tests of this slab with Cl, CO and an adatom, a finer k-mesh than the energies' moved an energy of adsorption by up to 0.03 eV (1.4%), a wider cell (where the site was the same) by 0.010 eV (0.5%), and more held layers by 0.12 eV (6.2%), where the percentages are of those energies' mean size. Its low work function can bring the program's warning of density in the vacuum, but 7.5 Å more vacuum moved the energies of NH₃, NH₂ and Br by under 0.001 eV (0.1% of their binding). Vibrations are taken on a rigid slab, so by the reduced mass the stretch of a bond to one of its N, other than H's, can be a quarter or more too low.", "method": "Plane-wave PAW DFT in our DFT code. rev-vdW-DF2 made the structures and vibrations, from starts that learned potentials proposed, and r²SCAN+rVV10, optB88-vdW and RPBE are single points on those structures. optB88-vdW is close kin to rev-vdW-DF2, so their agreement shows little, and RPBE has no dispersion, so it binds large fragments too weakly. A star marks what is adsorbed. Each fragment is alone in its cell on a clean face, where a film that grows is crowded and rough. Energies are electronic, with no zero-point energy unless they say so. The slab is Ti48N48, with its lowest 48 atoms held, in a cell of 1.07 nm² by 22.5 Å, with a dipole correction. Its k-mesh is 2×2 shifted for structures and 3×3 for energies, which are extrapolated from a Gaussian smearing of 0.2 eV. Each energy had a search for lower electronic states. rev-vdW-DF2's also tested for a magnet, and the other methods have spin only where it found one. Wavenumbers are with the slab held still, so by the reduced mass the stretch of a bond to one of its atoms is too low, by up to about half where that atom is much the lighter. Reactants and products are each at their lowest found, and apart, from runs that aren't among those timed here. Atoms count as bonded within 1.22 times the sum of their covalent radii plus 0.1 Å, and hollows of different stacking aren't told apart.", "search": "The learned potential PET-MAD began 18 scans and 40 guesses with the bonds half made, and refined the lowest, which it also tried at 24 other places. Another learned potential climbed from 32 copies of the lowest tops. DFT tried 1 of the lowest paths, and a lower one may exist. Moves between sites and conformers are taken to be faster than the step. One calculator jumped between all these structures, which is the likely cause of any warning on its trajectory's energy.", "known_errors": ["Against 15 barriers of small molecules on Ru, Rh, Ir and NiAl, derived from measurements (three are those of functionals that match molecular beams, one of them RPBE), the mean absolute error was 0.41 eV (46% of the mean size) in rev-vdW-DF2, 0.50 (55%) in r²SCAN+rVV10, 0.35 (39%) in optB88-vdW and 0.16 (18%) in RPBE. On average rev-vdW-DF2 put the 7 from the gas 0.56 eV (77%) too low, the 5 splittings on the surface 0.29 eV (31%) too low and the 3 recombinations 0.28 eV (22%) too high. In rev-vdW-DF2, 29 differences between them of over 0.2 eV (0.87 on average) were 58% off, and 86% had the right sign. So rev-vdW-DF2 missed our pass mark (0.2 eV and 25%, with differences under 50% off and 85% right in sign). RPBE met it. Trends between faces are barely tested. No measured case had a halogen, a precursor or a large ligand, or was on Mo or a silicide.", "In all 26 whole reactions that were checked against tabulated enthalpies (of metal halides, carbonyls and RuO₄), all four methods put the way from the gaseous precursor to the film too far uphill, by a mean 1.6 to 1.9 eV a molecule (47% to 57% of the mean size). Their spread doesn't show this error, and how it's shared among the steps is unknown.", "A random 162 steps were searched again on PET-MAD alone, about three times as hard and from another seed. In rev-vdW-DF2 its top was over 0.1 eV lower (about 14% of a typical barrier) in 24, and that much higher in 11. Only 10 of the lower ones were converged saddles that lead to the products, and those were at most 0.5 eV lower.", "As a test of the program alone, VASP made r²SCAN+rVV10 single points on the same structures for 1099 steps of smaller fragments without spin. Its barriers differed from our DFT code's by a mean 0.004 eV (0.6% of their mean size), and by at most 0.03."], "outcome": "The top is a saddle that was converged on DFT's forces, with a negative curvature along its mode. DFT relaxations from its two sides gave the structures before and after it. Those could stop at 0.05 eV/Å, so either may be a shelf and no true minimum.", "top_above_the_reactants_eV": {"rev-vdW-DF2": 2.64, "r²SCAN+rVV10": 2.64, "optB88-vdW": 2.55, "RPBE": 2.46, "range": "0.18 eV, 7% of their mean size (0.09 eV without RPBE)"}, "reaction_energy_eV": {"rev-vdW-DF2": 2.47, "r²SCAN+rVV10": 2.39, "optB88-vdW": 2.38, "RPBE": 2.23, "range": "0.24 eV, 10% of their mean size (0.09 eV without RPBE)", "signs": "agree"}, "rates": {"about": "By transition-state theory, at kT/h over the highest in free energy of the top and the two sides, with no tunnelling, diffusion or count of equivalent paths. Where two fragments meet, a constant is per site, and is to be multiplied by both coverages. The adsorbate's atoms vibrate harmonically on a rigid slab, with imaginary modes and those under 50 cm⁻¹ raised to that, which understates the entropy of what is loosely bound.", "°C": [200, 300, 400], "forward": {"rev-vdW-DF2_zero_point_change_to_the_top_eV": -0.01, "rev-vdW-DF2_prefactor_over_the_top_at_300_°C_per_s": "3.1e+12", "log10_rate_constant_per_s": {"rev-vdW-DF2": [-15.5, -10.6, -7.1], "r²SCAN+rVV10": [-15.5, -10.6, -7.1], "optB88-vdW": [-14.5, -9.8, -6.5], "RPBE": [-13.6, -9.0, -5.8], "range": [1.9, 1.6, 1.3], "range_without_RPBE": [1.0, 0.8, 0.6]}}, "backward": {"rev-vdW-DF2_zero_point_change_to_the_top_eV": 0.0, "rev-vdW-DF2_prefactor_over_the_top_at_300_°C_per_s": "1.1e+12", "log10_rate_constant_per_s": {"rev-vdW-DF2": [10.3, 10.6, 10.8], "r²SCAN+rVV10": [9.4, 9.9, 10.2], "optB88-vdW": [10.3, 10.6, 10.8], "RPBE": [9.6, 10.0, 10.3], "range": [0.9, 0.7, 0.6], "range_without_RPBE": [0.9, 0.7, 0.6]}}}, "in_rev-vdW-DF2": {"apart": {"Ti(NH)Br*": "Ti to 1 N and 4 Ti; Br to 1 Ti; N to 1 Ti", "TiBr*": "Ti to 1 N and 4 Ti; Br to 1 Ti", "NH*": "N to 1 Ti"}, "along_the_path": {"before": {"eV_against_the_top_on_the_structures_mesh": -2.69, "parting_Ti1–N3_Å": 1.83, "bonded": "Ti to 1 N and 4 Ti; Br to 1 Ti; N to 1 Ti"}, "top": {"eV_against_the_top_on_the_structures_mesh": 0.0, "parting_Ti1–N3_Å": 4.29, "bonded": "Ti to 1 N and 4 Ti; Br to 1 Ti; N to 1 Ti"}, "after": {"eV_against_the_top_on_the_structures_mesh": -0.07, "parting_Ti1–N3_Å": 4.82, "bonded": "Ti to 1 N and 4 Ti; Br to 1 Ti; N to 1 Ti"}}, "at_the_top": {"bonds_to_the_slab_Å": {"Ti1–N(s)": [1.88], "Ti1–Ti(s)": [2.63, 2.78, 3.15, 3.33], "Br2–Ti(s)": [2.86], "N3–Ti(s)": [1.72]}, "own_bonds_Å": {"Ti1–Br2": 2.48, "N3–H4": 1.02}, "bader_charge_e": -0.55, "bader_charges_e": {"Ti1": 0.96, "Br2": -0.66, "N3": -1.2, "H4": 0.35}, "work_function_eV": {"clean": 3.17, "with_it": 3.77}, "d_band_centre_of_the_bonded_atoms_when_clean_eV": 0.79, "moment_of_the_cell_μB": 0.99, "largest_move_of_a_slab_atom_Å": 0.63, "wavenumbers_cm-1": "8 44 79 143 157 164 239 322 476 484 768 3464", "structure_Å": "Ti1 0.00 0.00 1.81; Br2 0.12 2.28 2.79; N3 -0.83 -4.19 2.19; H4 -0.84 -4.27 3.21; Ti(s) 0.92 -1.77 -0.13; Ti(s) 0.00 2.55 -0.06; Ti(s) 2.58 0.83 -0.12; Ti(s) -1.79 0.02 -0.12; N(s) 0.41 0.38 0.01; Ti(s) -0.82 -4.16 0.47"}}, "doubts": ["Some of these results are doubtful; see the notes after them."], "notes_on_the_results": {"doubts": ["On a rigid slab the saddle has no imaginary mode, so its lowest one is left out of the rates."]}, "run_times": ["a search for a fragment's poses with the learned potential PET-MAD (100 atoms): 329 s on 16 vCPUs (AMD EPYC).", "a search for a step's saddles with the learned potential PET-MAD (100 atoms): 1,200 s on 16 vCPUs (AMD EPYC).", "rev-vdW-DF2 search for a saddle and its ends in our DFT code, with the learned potential PET-MAD choosing the steps (100 atoms): 1,072 s on 16 vCPUs (AMD EPYC).", "rev-vdW-DF2 relaxation of a slab in our DFT code (96 atoms): 72 s on 16 vCPUs (Intel Xeon).", "rev-vdW-DF2 single point on a slab in our DFT code, with a search for lower electronic states, 3 runs (96 to 100 atoms): 50 to 317 s each on 16 vCPUs (AMD EPYC, Intel Xeon).", "r²SCAN+rVV10 single point on a slab in our DFT code, with a search for lower electronic states, 2 runs (96 to 100 atoms): 131 to 1,456 s each on 16 vCPUs (AMD EPYC, Intel Xeon).", "optB88-vdW single point on a slab in our DFT code, with a search for lower electronic states, 2 runs (96 to 100 atoms): 105 to 585 s each on 16 vCPUs (Intel Xeon).", "RPBE single point on a slab in our DFT code, with a search for lower electronic states, 2 runs (96 to 100 atoms): 47 to 492 s each on 16 vCPUs (Intel Xeon).", "searches for saddles and their ends with a learned potential, and not DFT (100 atoms): 41 s on one shared H100.", "rev-vdW-DF2 force constants of an adsorbate by finite differences in our DFT code (100 atoms): 628 s on 16 vCPUs (AMD EPYC)."]}